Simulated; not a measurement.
{"formula": "LaMgSn2", "space_group": "P4/mmm", "property": "relaxed structure and formation energy", "method": {"name": "r²SCAN", "program": "dft", "known_error": "On alloys and other crystals with few anions or none in our tests, it missed measured formation enthalpies by 0.05 eV per atom and volumes by 1.5% on average. Its competing phases and elements may have used any of our builds. Put on one zero, their energies agreed within 0.13 meV per atom in nine of ten, but about one magnetic run in fifty ended in another state."}, "notes": ["A learned potential took the relaxation's first steps, and DFT finished it. No distortion of lower symmetry was looked for, except any that an order of spins or orbitals brings, so the crystal may be unstable against one.", "The values with spin–orbit coupling rest on a further run, with no atom moved. All the others leave it out.", "The hull is built from a list of measured and predicted phases of these elements, in the same method. Most of those were relaxed by a learned potential and then loosely by DFT, which in a few left the potential's cell as it was.", "The states at the Fermi level are averaged over about 0.1 eV.", "The formation energy is relative to double hcp La, hcp Mg and grey Sn.", "r²SCAN puts grey tin, the reference for Sn, about 0.1 eV per atom too far below white tin, the metal (against the real difference in Mehl et al., arXiv:2010.07168). So a metal's formation energy can be about 0.1 eV too high for each Sn atom, as our fit to measured intermetallics also finds, with a wide scatter. That changes its energy above the hull only where elemental Sn is a competing phase."], "caution": "Some of these results are doubtful; see the notes after them.", "structure": {"cell": {"a": 4.877, "c": 4.537}, "sites": [["La", "1a", 0, 0, 0], ["Mg", "1c", 0.5, 0.5, 0], ["Sn", "2e", 0, 0.5, 0.5]], "relaxed_in": "r²SCAN", "before_relaxation": {"source": "a calculated one from the Alexandria database", "space_group": "P4/mmm", "cell": {"a": 4.845, "c": 4.584}, "sites": [["La", "1a", 0, 0, 0], ["Mg", "1c", 0.5, 0.5, 0], ["Sn", "2e", 0, 0.5, 0.5]]}}, "values": {"formation_energy_eV_per_atom": -0.574, "energy_above_hull_meV_per_atom": 63, "cohesive_energy_eV_per_atom": 3.61, "band_gap_eV": 0.0, "states_at_fermi_level_per_eV_per_atom": 0.56, "unenhanced_sommerfeld_coefficient_mJ_per_K2_per_mol_of_atoms": 1.32, "density_g_per_cm3": 6.16, "volume_Å3_per_atom": 26.98, "magnetic_order": "none", "formation_energy_with_spin_orbit_eV_per_atom": -0.577, "band_gap_with_spin_orbit_eV": 0.0, "states_at_fermi_level_with_spin_orbit_per_eV_per_atom": 0.55, "dimensions_of_bonding": 3, "is_polar": false, "nearest_neighbours_Å": {"La–Sn": 3.33, "Mg–Sn": 3.33}, "neighbours": {"La": "8 Sn at 3.33 Å and 4 Mg at 3.45 Å", "Mg": "8 Sn at 3.33 Å and 4 La at 3.45 Å", "Sn": "4 La at 3.33 Å, 4 Mg at 3.33 Å and 4 Sn at 3.45 Å [cuboctahedron]"}, "lowest_mixture_of_other_formulas": [{"formula": "La4Mg5Sn6", "space_group": "Cmc2_1", "share_of_atoms": 0.551, "formation_energy_eV_per_atom": -0.69, "structure_is_from": "Alexandria"}, {"formula": "La2Mg3Sn6", "space_group": "Cmcm", "share_of_atoms": 0.243, "formation_energy_eV_per_atom": -0.512, "structure_is_by_analogy": true}, {"formula": "La2Sn5", "space_group": "Cmmm", "share_of_atoms": 0.206, "formation_energy_eV_per_atom": -0.641, "structure_is_from": "the Materials Project"}], "energy_above_that_mixture_meV_per_atom": 63}, "notes_on_the_results": {"notes": ["Another structure of this formula, one from OQMD in space group I-42m, lies 51 meV per atom below the crystal. That structure has a formation energy of −0.626 eV per atom and 27.5 Å³ per atom, and is listed with 16 atoms in its primitive cell. On its own mesh of k-points, that structure's gap is zero in r²SCAN.", "No lower state came from starting with parallel or opposed spins."]}, "run_times": {"relaxation_and_ground_state": ["The learned potential PET-MAD, first guess at the structure, which DFT may not use (4 atoms): 13 s on 4 vCPUs (AMD EPYC).", "r²SCAN single point, 8 runs: from 7 s (4 atoms, 288 k-points, light settings) to 16 s (8 atoms, 144 k-points, spin-polarised, light settings) on 4 vCPUs (Intel Xeon), summing to 96 s.", "r²SCAN relaxation (4 atoms, 360 k-points, 4 steps): 11 s on 4 vCPUs (Intel Xeon).", "r²SCAN relaxation (4 atoms, 1,960 k-points, 4 steps): 6 s on 16 vCPUs (AMD EPYC).", "r²SCAN single point with band energies (4 atoms, 384 k-points, bands at 207 k-points): 13 s on 4 vCPUs (Intel Xeon).", "r²SCAN single point with density of states (4 atoms, 1,372 k-points): 18 s on 4 vCPUs (Intel Xeon).", "r²SCAN+SOC single point with density of states (4 atoms, 1,372 k-points): 28 s on 16 vCPUs (Intel Xeon).", "Together these used 19 vCPU-minutes."]}}